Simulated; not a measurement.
{"material": "amorphous SiO₂/largely crystalline HfO₂ with an oxide layer of 50% Ho and 50% W", "family": "dipole layers between amorphous silica and largely crystalline hafnia", "design": {"dopant": "W", "codopant": "Ho", "share": 50}, "added_cations_1e14_per_cm2": {"Ho": 3.63, "W": 3.63}, "method": "Learned potentials made this structure. NEP89 quenched the two films, and PET-MAD relaxed them, and then, with every mass set to 25 u, melted the middle of the stack at 5000 K, held it at 3200 K for 4.5 ps, cooled it to 1400 K in 9 ps and then to 100 K, and relaxed it. r²SCAN in our DFT code at 500 eV (PAW, Γ point, dipole correction) then relaxed it for up to 12 steps, towards 0.12 eV/Å. Atoms tagged 0 stayed where the potentials put them, and those tagged 2 moved as one body. The undoped stacks' and crystalline oxides' values were calculated beforehand in our DFT code, with the same PAW files. A threshold shift is the vacuum step of a blank, which is the same stack with a layer of HfO₂, less this stack's. The learned potential is poor for open 4f shells, so it melted Y in place of Ho, and only the DFT relaxation tells the two apart. There Ho is trivalent, with its 4f electrons held in the core, so their levels are left out of the gap.", "check_against_measurements": "This method missed its check: for six elements, differences between mean shifts were 0.32 V off, where 0.25 was allowed and predicting no change gives 0.44. That supports a large change's direction, and not its size. The other quantities are unchecked. No measured shift was compared for Ho. No measured shift was compared for W.", "limits": "There is no silicon channel, gate metal or fixed charge, and the layer was put at the interface by hand. The potentials have no explicit long-range electrostatics. PET-MAD's energies favour large dipoles more than r²SCAN's do, so it probably exaggerates differences between layers. The slab's free faces can set its gap. The melt's height is fixed by an assumed volume for each oxide, which the added thickness mostly repeats.", "note": "This is one small glass. Its step scatters from glass to glass by 0.6 to 1.2 V, depending on the layer, so only the mean of many is a prediction. A state's shares are as our DFT code divides it among the atoms, and another division would give other shares.", "caution": "Some of these results are doubtful; see the notes after them.", "zero_of_the_shifts": "The blank only adds HfO₂ to HfO₂, which should shift nothing, yet its vacuum step lies 0.26 ± 0.05 V from that of the stack with no layer, for an unknown cause. So the zero of these shifts is unsure by about that much, and those from the blank were mostly more negative than the measured ones. This layer's mean shift is negative from the blank and positive from the stack with no layer, so the calculation doesn't show which way it moves a threshold.", "threshold_shift_of_all_cells_V": {"mean": -0.226, "standard_error": 0.082, "cells": 126, "mean_from_the_stack_with_no_layer": 0.037}, "r2SCAN": {"vacuum_step_hafnia_less_silica_eV": -0.305, "slab_gap_eV": 2.283, "highest_filled_state_shares": {"O": 0.96, "Si": 0.0, "Hf": 0.04, "Ho": 0.0, "W": 0.0}, "lowest_empty_state_shares": {"O": 0.39, "Si": 0.02, "Hf": 0.02, "Ho": 0.01, "W": 0.56}, "threshold_shift_V": -1.245, "largest_force_left_eV_per_angstrom": 0.147, "dopants": {"Ho": {"effective_coordination_number": 5.46, "oxygen_bond_angstrom": 2.25, "share_of_its_oxygens_on_Si": 0.52, "share_of_its_oxygens_on_Hf": 0.19}, "W": {"effective_coordination_number": 4.87, "oxygen_bond_angstrom": 1.858, "share_of_its_oxygens_on_Si": 0.2, "share_of_its_oxygens_on_Hf": 0.45}}, "Si_O_Si_bridges": 42, "oxygens_on_one_Si": 12, "O_O_bonds": 0}, "structure_from_the_learned_potentials": {"cell_angstrom": [10.5, 10.5, 30.0], "elements": "O O Si O O O O O O O Si O O O Si Si O O Si Si O O Si Si O O Si O Si Si O Si Si Si Si Si O Si Si O Si O Si O O O O O Si O O O O O O Si O O O O O O O Si O O Si O O O O O Hf O O Hf O O O O O Hf Hf Hf O Hf O O O O Hf O O O Hf O O Hf Hf O O O O O O O Hf O O O Hf Hf Hf O O O O O O O O Hf O O O Hf Hf Hf O Hf O Hf O O Hf O O O O Hf Hf Hf O O O O O Ho O O O O O W O Ho Ho W O W O O Ho O O W O O O O", "tags": "01011101001011010000100101111100011100000000010100001111011111011111100021121221221111222221221111221121121221112112212122112112122221121122122111111111111111111111111111", "positions_angstrom": [[8.918, 8.432, 8.532], [2.974, 0.024, 12.446], [9.775, 1.052, 7.299], [7.444, 9.788, 10.159], [9.492, 8.733, 11.273], [5.303, 0.281, 11.227], [4.837, 8.443, 8.13], [6.438, 2.707, 15.41], [6.283, 1.078, 8.746], [0.777, 1.049, 6.711], [9.924, 3.356, 17.0], [5.702, 6.305, 5.702], [0.653, 0.357, 11.262], [4.836, 6.601, 10.137], [7.134, 6.383, 6.574], [1.372, 10.378, 12.617], [3.78, 4.45, 5.447], [2.109, 9.531, 5.586], [1.842, 8.138, 6.428], [5.511, 2.351, 8.101], [9.257, 9.097, 14.13], [2.535, 3.349, 7.401], [4.111, 5.93, 6.098], [7.511, 2.89, 12.278], [6.579, 3.515, 7.878], [3.903, 6.684, 17.669], [0.459, 1.429, 10.081], [2.426, 4.361, 9.849], [9.834, 8.315, 12.783], [8.381, 8.472, 10.071], [4.159, 5.885, 7.722], [8.142, 3.76, 7.6], [2.794, 3.078, 8.97], [9.555, 4.104, 10.47], [1.783, 4.895, 11.242], [7.799, 1.93, 15.029], [8.94, 2.442, 6.999], [2.239, 0.499, 6.285], [9.228, 8.556, 6.942], [8.087, 7.658, 6.172], [5.133, 6.892, 8.565], [8.111, 5.044, 6.575], [3.501, 2.99, 6.136], [4.367, 2.756, 9.169], [4.866, 2.257, 6.626], [10.257, 2.696, 10.769], [2.849, 6.98, 5.779], [6.209, 3.665, 12.755], [3.508, 9.333, 8.46], [3.264, 0.193, 7.566], [6.653, 6.576, 8.116], [2.259, 8.384, 7.997], [7.627, 7.164, 10.566], [2.586, 6.293, 11.567], [1.936, 3.862, 12.452], [4.022, 9.832, 11.429], [0.204, 7.961, 6.484], [0.192, 5.217, 10.79], [7.37, 1.795, 11.104], [9.325, 4.895, 16.643], [0.915, 8.815, 12.965], [0.974, 0.688, 13.963], [8.663, 4.085, 9.111], [6.593, 0.615, 10.292], [3.314, 9.693, 9.992], [8.398, 4.169, 11.649], [4.139, 6.774, 11.624], [1.892, 1.829, 9.476], [5.032, 6.024, 12.745], [9.102, 10.183, 6.69], [2.8, 1.732, 5.354], [9.939, 0.973, 8.919], [10.228, 8.153, 24.22], [1.5, 5.492, 17.396], [5.363, 4.417, 17.007], [6.728, 2.906, 24.222], [3.182, 4.203, 19.361], [1.481, 4.199, 24.594], [3.228, 1.43, 22.832], [6.225, 6.918, 18.571], [10.226, 9.405, 22.636], [3.228, 2.904, 24.22], [8.274, 6.456, 18.104], [10.148, 7.176, 20.64], [6.487, 9.857, 19.539], [6.635, 2.878, 17.568], [8.478, 1.76, 24.646], [3.228, 6.681, 22.834], [6.729, 6.68, 22.834], [8.476, 9.449, 24.594], [8.478, 5.568, 23.121], [8.49, 5.804, 21.036], [10.229, 6.683, 22.83], [1.477, 1.758, 24.644], [1.815, 10.008, 19.307], [10.13, 3.254, 18.621], [1.212, 3.065, 20.62], [3.164, 2.289, 20.598], [3.228, 8.154, 24.221], [4.977, 1.758, 24.646], [7.456, 4.634, 18.57], [8.657, 2.447, 16.373], [10.227, 1.432, 22.833], [1.636, 0.695, 20.965], [10.328, 0.447, 19.018], [4.978, 7.008, 24.646], [1.146, 4.656, 19.368], [6.727, 9.404, 22.637], [10.227, 4.155, 22.64], [5.802, 3.062, 19.552], [7.163, 4.4, 20.62], [8.554, 9.978, 18.615], [6.729, 8.153, 24.221], [8.698, 8.076, 19.302], [2.93, 1.43, 18.779], [4.974, 4.199, 24.595], [8.474, 4.2, 24.596], [7.573, 5.421, 14.431], [6.728, 1.431, 22.834], [7.664, 1.372, 18.543], [8.48, 7.008, 24.646], [4.978, 0.318, 23.121], [5.121, 1.588, 17.494], [4.803, 1.092, 21.036], [3.228, 4.154, 22.636], [6.717, 1.202, 20.404], [10.064, 1.818, 20.444], [1.476, 0.319, 23.119], [5.367, 5.383, 20.782], [4.978, 5.569, 23.122], [4.977, 9.448, 24.594], [8.476, 0.319, 23.121], [6.727, 4.153, 22.638], [3.216, 1.688, 15.532], [4.904, 5.194, 18.823], [1.476, 9.449, 24.592], [8.562, 0.298, 20.915], [8.259, 2.739, 20.817], [3.228, 9.403, 22.637], [10.228, 2.904, 24.222], [5.312, 8.745, 18.402], [1.477, 5.569, 23.122], [1.476, 7.008, 24.646], [0.211, 6.97, 15.247], [2.436, 7.975, 15.75], [7.556, 0.352, 15.122], [6.989, 9.218, 17.154], [1.554, 2.842, 14.308], [9.286, 6.797, 13.065], [10.288, 4.432, 14.234], [1.206, 5.837, 20.945], [10.058, 5.985, 18.992], [1.875, 10.301, 17.193], [3.562, 0.783, 17.017], [3.635, 9.197, 19.276], [0.679, 9.367, 15.513], [5.481, 4.579, 14.652], [9.403, 5.794, 14.88], [0.747, 2.952, 16.256], [7.796, 9.013, 15.506], [9.433, 9.592, 16.764], [8.351, 2.283, 13.554], [7.194, 6.019, 12.244], [3.283, 5.197, 15.158], [0.899, 8.425, 19.87], [2.675, 6.352, 16.391], [4.429, 9.732, 16.718], [8.336, 7.198, 16.206], [4.298, 8.354, 11.985], [6.678, 8.261, 14.43]]}, "structure_after_r2SCAN": {"cell_angstrom": [10.5, 10.5, 30.0], "elements": "O O Si O O O O O O O Si O O O Si Si O O Si Si O O Si Si O O Si O Si Si O Si Si Si Si Si O Si Si O Si O Si O O O O O Si O O O O O O Si O O O O O O O Si O O Si O O O O O Hf O O Hf O O O O O Hf Hf Hf O Hf O O O O Hf O O O Hf O O Hf Hf O O O O O O O Hf O O O Hf Hf Hf O O O O O O O O Hf O O O Hf Hf Hf O Hf O Hf O O Hf O O O O Hf Hf Hf O O O O O Ho O O O O O W O Ho Ho W O W O O Ho O O W O O O O", "tags": "01011101001011010000100101111100011100000000010100001111011111011111100021121221221111222221221111221121121221112112212122112112122221121122122111111111111111111111111111", "positions_angstrom": [[8.918, 8.432, 8.532], [3.013, 0.141, 12.38], [9.775, 1.052, 7.299], [7.72, 10.043, 10.22], [9.672, 8.653, 11.105], [5.404, 0.256, 11.219], [4.837, 8.443, 8.13], [6.21, 2.746, 15.162], [6.283, 1.078, 8.746], [0.777, 1.049, 6.711], [9.725, 3.338, 16.747], [5.702, 6.305, 5.702], [0.637, 0.392, 11.237], [4.818, 6.622, 10.138], [7.134, 6.383, 6.574], [1.421, 10.42, 12.549], [3.78, 4.45, 5.447], [2.109, 9.531, 5.586], [1.842, 8.138, 6.428], [5.511, 2.351, 8.101], [9.292, 9.212, 13.891], [2.535, 3.349, 7.401], [4.111, 5.93, 6.098], [7.376, 3.121, 12.14], [6.579, 3.515, 7.878], [3.463, 6.749, 17.333], [0.407, 1.49, 10.094], [2.437, 4.422, 9.762], [9.923, 8.348, 12.647], [8.415, 8.594, 10.06], [4.159, 5.885, 7.722], [8.142, 3.76, 7.6], [2.794, 3.078, 8.97], [9.513, 4.172, 10.482], [1.774, 4.959, 11.141], [7.579, 1.98, 14.785], [8.94, 2.442, 6.999], [2.239, 0.499, 6.285], [9.228, 8.556, 6.942], [8.087, 7.658, 6.172], [5.133, 6.892, 8.565], [8.111, 5.044, 6.575], [3.501, 2.99, 6.136], [4.367, 2.756, 9.169], [4.866, 2.257, 6.626], [10.173, 2.736, 10.806], [2.849, 6.98, 5.779], [6.035, 3.833, 12.57], [3.508, 9.333, 8.46], [3.264, 0.193, 7.566], [6.653, 6.576, 8.116], [2.259, 8.384, 7.997], [7.466, 7.442, 10.593], [2.519, 6.385, 11.477], [1.963, 3.913, 12.326], [4.062, 9.899, 11.402], [0.204, 7.961, 6.484], [0.183, 5.262, 10.722], [7.273, 2.043, 10.954], [9.202, 4.883, 16.363], [1.001, 8.841, 12.877], [0.984, 0.725, 13.877], [8.663, 4.085, 9.111], [6.656, 0.712, 10.288], [3.341, 9.752, 9.972], [8.313, 4.393, 11.592], [4.065, 6.85, 11.59], [1.849, 1.889, 9.504], [4.914, 6.132, 12.757], [9.102, 10.183, 6.69], [2.8, 1.732, 5.354], [9.939, 0.973, 8.919], [9.903, 8.384, 23.851], [1.292, 5.381, 17.137], [5.105, 4.544, 16.694], [6.403, 3.136, 23.853], [2.88, 4.329, 19.128], [1.156, 4.43, 24.225], [2.903, 1.661, 22.464], [5.92, 7.054, 18.141], [9.902, 9.636, 22.267], [2.903, 3.135, 23.851], [7.997, 6.628, 17.794], [9.852, 7.378, 20.29], [6.197, 10.043, 19.099], [6.428, 3.064, 17.286], [8.153, 1.991, 24.278], [2.903, 6.912, 22.466], [6.404, 6.911, 22.465], [8.152, 9.68, 24.225], [8.153, 5.799, 22.752], [8.168, 6.039, 20.655], [9.904, 6.914, 22.462], [1.152, 1.989, 24.276], [1.55, 10.196, 18.984], [9.86, 3.352, 18.364], [0.894, 3.252, 20.36], [2.836, 2.504, 20.317], [2.903, 8.385, 23.852], [4.653, 1.989, 24.277], [7.275, 4.776, 18.212], [8.436, 2.478, 16.119], [9.903, 1.662, 22.465], [1.32, 0.876, 20.623], [10.05, 0.613, 18.684], [4.654, 7.239, 24.277], [0.846, 4.825, 19.081], [6.402, 9.635, 22.269], [9.902, 4.386, 22.271], [5.561, 3.264, 19.23], [6.857, 4.598, 20.261], [8.291, 10.159, 18.307], [6.404, 8.384, 23.852], [8.381, 8.253, 18.964], [2.662, 1.628, 18.486], [4.649, 4.43, 24.226], [8.15, 4.431, 24.227], [7.523, 5.399, 14.298], [6.403, 1.662, 22.465], [7.43, 1.547, 18.232], [8.156, 7.239, 24.278], [4.653, 0.549, 22.752], [4.924, 1.729, 17.335], [4.494, 1.283, 20.674], [2.903, 4.385, 22.267], [6.402, 1.379, 20.053], [9.757, 2.002, 20.115], [1.152, 0.549, 22.75], [5.063, 5.61, 20.383], [4.653, 5.799, 22.753], [4.652, 9.679, 24.226], [8.152, 0.55, 22.752], [6.403, 4.384, 22.269], [3.16, 2.003, 15.302], [4.516, 5.374, 18.467], [1.151, 9.68, 24.223], [8.248, 0.468, 20.545], [7.951, 2.925, 20.496], [2.903, 9.634, 22.268], [9.903, 3.135, 23.853], [5.018, 8.888, 18.026], [1.152, 5.8, 22.753], [1.152, 7.239, 24.277], [0.304, 6.818, 15.219], [2.333, 8.142, 15.458], [7.368, 0.388, 14.732], [6.724, 9.211, 16.696], [1.466, 2.901, 14.145], [9.336, 6.857, 12.983], [10.206, 4.425, 13.973], [0.925, 6.084, 20.601], [9.782, 6.17, 18.646], [1.681, 10.523, 16.891], [3.375, 1.011, 16.768], [3.352, 9.338, 18.903], [0.598, 9.488, 15.332], [5.178, 4.602, 14.434], [9.334, 5.757, 14.677], [0.526, 2.861, 16.022], [7.72, 9.076, 15.184], [9.202, 9.74, 16.44], [8.2, 2.443, 13.378], [7.071, 6.314, 12.29], [2.967, 5.262, 14.848], [0.567, 8.616, 19.429], [2.221, 6.431, 15.989], [4.218, 9.965, 16.381], [8.34, 7.299, 15.894], [4.262, 8.416, 11.962], [6.863, 8.199, 13.915]]}, "notes_on_the_results": {"known_limit": "Where our DFT code holds a lanthanide's 4f shell in the core, it uses pslibrary's PAW files with an added f projector. That projector was set by agreement with VASP, so a repeat in VASP isn't wholly independent. "}, "run_times": ["melt and quench of 2 cells with the learned potential PET-MAD, 64 runs (170 atoms): 2,266 to 6,085 s each on 4 vCPUs (AMD EPYC, Intel Xeon).", "r²SCAN relaxation in our DFT code, 127 runs (170 atoms): 151 to 2,371 s each on 16 vCPUs (AMD EPYC, Intel Xeon).", "HSE06 single point in our DFT code, 4 runs (170 atoms): 523 to 592 s each on 16 vCPUs (AMD EPYC)."]}